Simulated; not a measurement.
{"formula": "YZn2Al3", "space_group": "C2/m", "property": "electric field gradients and quadrupole couplings", "method": {"name": "r²SCAN", "program": "dft", "known_error": "In our tests on 74 crystals, 83 quadrupole couplings of various elements lay typically 10% from the measured ones, and within 25% four times in five, though small ones can be far off."}, "notes": ["The gradients are for atoms at rest. Vzz is the tensor's principal value of largest size. A coupling is the size of eQVzz/h, for the isotope's tabulated quadrupole moment Q (Stone, IAEA, INDC(NDS)-0833, 2021). A site's number counts its element's sites in the structure's order."], "caution": "Some of these results are doubtful; see the notes after them.", "structure": {"cell": {"a": 15.465, "b": 4.313, "c": 6.693, "beta": 106.52}, "sites": [["Y", "4i", 0.117, 0, 0.1861], ["Zn", "4i", 0.236, 0, 0.6611], ["Zn", "4i", 0.4763, 0, 0.162], ["Al", "4i", 0.0674, 0, 0.6856], ["Al", "4i", 0.3035, 0, 0.0761], ["Al", "4i", 0.3756, 0, 0.4933]], "relaxed_in": "r²SCAN", "starting_structure": "a calculated one from the Alexandria database"}, "values": {"sites": {"Y": {"Vzz_1e21_V_per_m2": 1.75, "asymmetry": 0.63}, "Zn1": {"Vzz_1e21_V_per_m2": -3.28, "asymmetry": 0.59, "isotope": "67Zn", "quadrupole_coupling_size_MHz": 9.67, "highest_NQR_line_MHz": 2.74}, "Zn2": {"Vzz_1e21_V_per_m2": -1.51, "asymmetry": 0.82, "isotope": "67Zn", "quadrupole_coupling_size_MHz": 4.46, "highest_NQR_line_MHz": 1.21}, "Al1": {"Vzz_1e21_V_per_m2": 0.9, "asymmetry": 0.92, "Vzz_axis": "at 86° to its shortest bond (to Zn)", "isotope": "27Al", "quadrupole_coupling_size_MHz": 3.19, "highest_NQR_line_MHz": 0.854}, "Al2": {"Vzz_1e21_V_per_m2": -1.64, "asymmetry": 0.17, "Vzz_axis": "at 38° to its shortest bond (to Zn)", "isotope": "27Al", "quadrupole_coupling_size_MHz": 5.83, "highest_NQR_line_MHz": 1.74}, "Al3": {"Vzz_1e21_V_per_m2": 1.77, "asymmetry": 0.59, "Vzz_axis": "at 36° to its shortest bond (to Zn)", "isotope": "27Al", "quadrupole_coupling_size_MHz": 6.27, "highest_NQR_line_MHz": 1.78}}}, "ground_state": {"method": "r²SCAN", "program": "dft", "energy_above_hull_meV_per_atom": 110, "magnetic_order": "none"}, "notes_on_the_results": {"notes": ["By Löwdin's projections, Al1's p orbital along the axis of Vzz holds 0.77 electrons, and the two across it 0.87 each on average; Al2's p orbital along the axis of Vzz holds 0.98 electrons, and the two across it 0.78 each on average; Al3's p orbital along the axis of Vzz holds 0.84 electrons, and the two across it 0.87 each on average. These counts move charge from anions to cations, so they compare only between sites with like neighbours, and to about 0.03 electron. In our tests such counts followed large changes of a gradient, but not always those of about 10%.", "At Y, Zn1 and Zn2, a coarser mesh of k-points may change the gradient by up to a quarter, or by 0.04 × 10²¹ V/m² where it is small.", "Where the asymmetry is near 1, Vzz's sign and axis say little."]}, "run_times": {"this_property": ["r²SCAN single point with electric field gradients, 2 runs (12 atoms): 10 s (450 k-points) and 12 s (1,024 k-points) on 16 vCPUs (AMD EPYC).", "r²SCAN single point (12 atoms, 450 k-points): 12 s on 16 vCPUs (AMD EPYC).", "Together these used 9.1 vCPU-minutes."]}}